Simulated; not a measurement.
{"formula": "Sr4Cu2WMoO12", "space_group": "P4/m", "property": "magnetic ordering temperature, exchange couplings and magnons", "method": {"name": "r²SCAN+U (U = 3 eV on Cu, 3 eV on W and 2.7 eV on Mo) fit to collinear orders' energies, with a classical Monte Carlo", "program": "The DFT code and UppASD 6.0.2", "known_error": "Our tests had too few crystals with such spins to give its error."}, "notes": ["The couplings are from the energies of collinear orders, with the relaxed crystal held. 16 runs were made, in cells of up to 40 atoms. The k-meshes have 18 to 36 points.", "Without a U, this fit gave KCuF₃ five times its measured temperature, so with spins on Cu its temperatures may be far too high.", "The Curie–Weiss temperature is much rougher than an ordering temperature, and can have the wrong sign where couplings compete.", "A coupling's neighbours are the number of such pairs that an atom of its first site has, on average.", "With the same couplings, quantum spins S would have mean-field and Curie–Weiss temperatures (S + 1)/S times as large as these classical ones.", "With a U the couplings and magnons may still be too strong. Classical spins order too low, which can hide that in the temperature.", "An element's sites are numbered as they come in the structure.", "The values leave out spin–orbit coupling.", "The remaining notes are on the crystal's structure and ground state.", "In our tests on ten oxides and oxychlorides of divalent Cu, the gap in r²SCAN with a U missed measured ones by 0.4 eV on average, and was from 1.0 too narrow to 0.4 too wide.", "r²SCAN+U can choose the wrong magnetic order, or give one to a crystal that really has none."], "caution": "Some of these results are doubtful; see the notes after them.", "values": {"neel_temperature_K": 28, "mean_field_temperature_K": 63, "curie_weiss_temperature_K": -82, "model_keeps_the_order": true, "magnon_bandwidth_meV": 41, "fastest_magnon_speed_km_per_s": 33, "mean_spins_with_what_they_induce_μB": {"Cu1": 1.0, "Cu2": 1.0}, "chief_couplings": [{"pair": "Cu1–Cu1", "distance_Å": 5.4, "neighbours": 4, "spins": "half opposed", "J_meV": -1.98}, {"pair": "Cu1–Cu1", "distance_Å": 7.64, "neighbours": 4, "spins": "opposed", "J_meV": -4.08}, {"pair": "Cu2–Cu2", "distance_Å": 5.4, "neighbours": 4, "spins": "half opposed", "J_meV": -1.05}, {"pair": "Cu2–Cu2", "distance_Å": 7.64, "neighbours": 4, "spins": "opposed", "J_meV": -3.56}, {"pair": "Cu1–Cu2", "distance_Å": 5.71, "neighbours": 8, "spins": "half opposed", "J_meV": 0.01}]}, "structure": {"cell": {"a": 5.404, "c": 8.489}, "sites": [["Sr", "4i", 0, 0.5, 0.2488], ["Cu", "1a", 0, 0, 0], ["Cu", "1d", 0.5, 0.5, 0.5], ["W", "1b", 0, 0, 0.5], ["Mo", "1c", 0.5, 0.5, 0], ["O", "2g", 0, 0, 0.2739], ["O", "2h", 0.5, 0.5, 0.2253], ["O", "4j", 0.2079, 0.2998, 0], ["O", "4k", 0.1987, 0.7064, 0.5]], "relaxed_in": "r²SCAN+U (U = 3 eV on Cu, 3 eV on W and 2.7 eV on Mo)", "starting_structure": "a calculated one from the Alexandria database"}, "ground_state": {"method": "r²SCAN+U", "program": "dft", "energy_above_hull_meV_per_atom": 25, "magnetic_order": "antiferromagnetic"}, "notes_on_the_results": {"notes": ["They are fitted to E = −Σ J e·e over pairs of unit vectors, so a positive J favours parallel spins. There are 7 couplings, out to 8.5 Å, which take in those of longer bonds. Of the couplings, 2 are too small to tell from none, and taken as none. The fit misses the energies by 0.01 meV per spin, where those energies span 18 meV per spin.", "All of one atom's couplings add up to: Cu1 +16.3, Cu2 +14.3 meV. In such a sum each counts as positive where it favours this order. In the model, parallel spins lie 18 meV per spin above this order, with the structure held.", "In the model this order is stable against every small turn, so no spiral, canting or other order lies lower.", "In one direction its order has next to no stiffness, since its layers or chains are hardly coupled or since couplings cancel, and a lone layer or chain of such spins never quite orders. So the Monte Carlo's figure is only an estimate: the temperature at which the order spreads across the finite sample that was simulated, or across one of its layers. Whether and where the real crystal orders would depend on its anisotropy and on quantum fluctuations, which are left out.", "The magnons are from linear spin-wave theory without anisotropy. The lowest branch's long waves travel at up to 27 km/s. Another branch, with little or no gap, reaches 33 km/s, by the same theory in our own scripts. The second is taken as the magnons' speed."]}, "run_times": {"this_property": ["r²SCAN+U single point, 12 runs (40 atoms, spin-polarised): from 14 s (3×3×3 k-mesh) to 37 s (24 k-points) on 16 vCPUs (AMD EPYC), summing to 4.3 min.", "r²SCAN+U single point, 4 runs (spin-polarised): from 16 s (20 atoms, 36 k-points) to 50 s (40 atoms, 18 k-points) on 4 vCPUs (AMD EPYC), summing to 2.0 min.", "UppASD, classical Heisenberg Monte Carlo temperature scan with the model's ground state and spin waves (4 spins and 32 couplings per cell, supercells of some thousands of spins): 39 s on 16 vCPUs (AMD EPYC).", "Together these used 88 vCPU-minutes."]}}